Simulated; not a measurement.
{"material": "amorphous Ta₀.₆Nb₀.₄O₂.₅ on 4H-SiC", "family": "amorphous insulators on GaN and silicon carbide", "design": {"channel": "4H-SiC", "host": "Ta", "guest": "Nb", "share": 0.4, "nitrogen": 0}, "what": "one periodic stack of amorphous Ta₀.₆Nb₀.₄O₂.₅ and 4H-SiC(0001), with two interfaces", "formula": "Nb10Ta16C120H24O77Si120", "method": "Quenched from the melt with the learned potential PET-MAD, and partly relaxed in r²SCAN with the channel's inner planes held. The barriers use this stack's line-up, HSE06 edges for the channel, and dielectric-dependent PBE0 edges for the vibrating glass. The channel is two mirrored halves, whose backs are capped with hydrogen and face each other across a gap.", "check_against_measurements": {"summary": "Barriers for holes were compared with 18 photoemission values from three groups, mostly of simple oxides on GaN. A change of insulator within one group's values was 0.63 eV off, against 1.03 eV for predicting no change, but among the metal oxides alone it was hardly better than predicting no change. Barriers for electrons failed the same check (1.6 eV off, no better than no change), and oxynitrides, the interface's own dipole and the other properties are unchecked.", "properties": {"barrier for holes": {"bar": "missed, with an error in a change of 0.63 eV, where 0.5 was allowed and predicting no change gives 1.03", "least_change_taken_as_resolved": "0.65 eV"}}, "failed": {"barrier for electrons": "an error in a change of 1.63 eV, against a bar of 0.50 and 1.60 for predicting no change"}}, "known_limit": "Against 12 measured cases on GaN and SiC, ten of this method's conduction edges were within about 0.8 eV, as often high as low. MgO's was about 3 eV too low, and that of an oxide of Al and Ti 1.5 eV too high. So a change in the barrier for electrons between insulators was no better than predicting none.", "caveats": ["By our own rule, a cell is partly crystallised if its cations' strongest Bragg peak is over half a perfect crystal's. Glassy ones have 0.15 to 0.4 of it, and some lie between.", "The hybrid's gaps of these glasses can miss those of real films by about 2 eV either way. Silica's is 9.9 eV against a measured 8.9 (Afanas'ev and Stesmans, 2000), and MgO's barriers on GaN are 2.3 eV for holes and 0.1 for electrons, against a measured 1.2 and 2.8 (Supardan and colleagues, 2019)."], "quench_ps": 13.8, "partly_crystallised": false, "strongest_bragg_peak_of_the_cations": 0.335, "barriers_ev": {"electrons": 0.241, "holes": 2.049}, "r2scan_gap_at_one_k_point_ev": 2.351, "largest_force_left_ev_angstrom": 0.045, "structure_from_learned_potential": {"lattice_angstrom": [[9.228, 5.328, 0.0], [-9.228, 5.328, 0.0], [0.0, 0.0, 47.423]], "sites_fractional": [["Si", 0.0027, 0.5036, 0.578], ["Si", 0.1645, 0.8342, 0.5771], ["Si", 0.9917, 0.9978, 0.5801], ["Si", 0.168, 0.3372, 0.5771], ["Si", 0.3319, 0.6733, 0.5773], ["Si", 0.331, 0.1704, 0.5767], ["Si", 0.4969, 0.5028, 0.5772], ["Si", 0.6654, 0.8385, 0.5771], ["Si", 0.5015, 0.0059, 0.5773], ["Si", 0.6646, 0.3408, 0.5791], ["Si", 0.83, 0.6669, 0.5775], ["Si", 0.8399, 0.1761, 0.5803], ["C", 0.165, 0.6692, 0.5636], ["C", 0.333, 0.003, 0.5649], ["C", 0.1611, 0.1654, 0.5652], ["C", 0.3326, 0.5049, 0.5645], ["C", 0.4995, 0.8384, 0.5643], ["C", 0.4984, 0.3362, 0.564], ["C", 0.6647, 0.6698, 0.5643], ["C", 0.8329, 0.0064, 0.5653], ["C", 0.6703, 0.1739, 0.5665], ["C", 0.8341, 0.5018, 0.565], ["C", 0.9974, 0.8357, 0.5654], ["C", 0.0016, 0.3373, 0.5646], ["Si", 0.166, 0.6666, 0.5245], ["Si", 0.3333, 0.0004, 0.5248], ["Si", 0.1648, 0.1658, 0.5251], ["Si", 0.3331, 0.5009, 0.5247], ["Si", 0.4999, 0.8342, 0.5246], ["Si", 0.5, 0.3339, 0.5246], ["Si", 0.6662, 0.6671, 0.5247], ["Si", 0.8338, 0.0018, 0.5253], ["Si", 0.668, 0.1683, 0.5256], ["Si", 0.8335, 0.5001, 0.5251], ["Si", 0.9993, 0.8339, 0.5252], ["Si", 0.9999, 0.3337, 0.5249], ["C", 0.1667, 0.5, 0.5116], ["C", 0.3333, 0.8333, 0.5116], ["C", 0.1667, 1.0, 0.5116], ["C", 0.3333, 0.3333, 0.5116], ["C", 0.5, 0.6667, 0.5116], ["C", 0.5, 0.1667, 0.5116], ["C", 0.6667, 0.5, 0.5116], ["C", 0.8333, 0.8333, 0.5116], ["C", 0.6667, 1.0, 0.5116], ["C", 0.8333, 0.3333, 0.5116], ["C", 0.0, 0.6667, 0.5116], ["C", 0.0, 0.1667, 0.5116], ["Si", 0.1667, 0.5, 0.4717], ["Si", 0.3333, 0.8333, 0.4717], ["Si", 0.1667, 1.0, 0.4717], ["Si", 0.3333, 0.3333, 0.4717], ["Si", 0.5, 0.6667, 0.4717], ["Si", 0.5, 0.1667, 0.4717], ["Si", 0.6667, 0.5, 0.4717], ["Si", 0.8333, 0.8333, 0.4717], ["Si", 0.6667, 1.0, 0.4717], ["Si", 0.8333, 0.3333, 0.4717], ["Si", 0.0, 0.6667, 0.4717], ["Si", 0.0, 0.1667, 0.4717], ["C", 0.1667, 0.6667, 0.4584], ["C", 0.3333, 0.0, 0.4584], ["C", 0.1667, 0.1667, 0.4584], ["C", 0.3333, 0.5, 0.4584], ["C", 0.5, 0.8333, 0.4584], ["C", 0.5, 0.3333, 0.4584], ["C", 0.6667, 0.6667, 0.4584], ["C", 0.8333, 0.0, 0.4584], ["C", 0.6667, 0.1667, 0.4584], ["C", 0.8333, 0.5, 0.4584], ["C", 0.0, 0.8333, 0.4584], ["C", 0.0, 0.3333, 0.4584], ["Si", 0.1667, 0.6667, 0.4186], ["Si", 0.3333, 0.0, 0.4186], ["Si", 0.1667, 0.1667, 0.4186], ["Si", 0.3333, 0.5, 0.4186], ["Si", 0.5, 0.8333, 0.4186], ["Si", 0.5, 0.3333, 0.4186], ["Si", 0.6667, 0.6667, 0.4186], ["Si", 0.8333, 0.0, 0.4186], ["Si", 0.6667, 0.1667, 0.4186], ["Si", 0.8333, 0.5, 0.4186], ["Si", 0.0, 0.8333, 0.4186], ["Si", 0.0, 0.3333, 0.4186], ["C", 1.0, 0.5, 0.4054], ["C", 0.1667, 0.8333, 0.4054], ["C", 0.0, 0.0, 0.4054], ["C", 0.1667, 0.3333, 0.4054], ["C", 0.3333, 0.6667, 0.4054], ["C", 0.3333, 0.1667, 0.4054], ["C", 0.5, 0.5, 0.4054], ["C", 0.6667, 0.8333, 0.4054], ["C", 0.5, 1.0, 0.4054], ["C", 0.6667, 0.3333, 0.4054], ["C", 0.8333, 0.6667, 0.4054], ["C", 0.8333, 0.1667, 0.4054], ["Si", 1.0, 0.5, 0.3655], ["Si", 0.1667, 0.8333, 0.3655], ["Si", 0.0, 0.0, 0.3655], ["Si", 0.1667, 0.3333, 0.3655], ["Si", 0.3333, 0.6667, 0.3655], ["Si", 0.3333, 0.1667, 0.3655], ["Si", 0.5, 0.5, 0.3655], ["Si", 0.6667, 0.8333, 0.3655], ["Si", 0.5, 1.0, 0.3655], ["Si", 0.6667, 0.3333, 0.3655], ["Si", 0.8333, 0.6667, 0.3655], ["Si", 0.8333, 0.1667, 0.3655], ["C", 0.1667, 0.6667, 0.3522], ["C", 0.3333, 0.0, 0.3522], ["C", 0.1667, 0.1667, 0.3522], ["C", 0.3333, 0.5, 0.3522], ["C", 0.5, 0.8333, 0.3522], ["C", 0.5, 0.3333, 0.3522], ["C", 0.6667, 0.6667, 0.3522], ["C", 0.8333, 0.0, 0.3522], ["C", 0.6667, 0.1667, 0.3522], ["C", 0.8333, 0.5, 0.3522], ["C", 0.0, 0.8333, 0.3522], ["C", 0.0, 0.3333, 0.3522], ["H", 0.1667, 0.6667, 0.3296], ["H", 0.3333, 0.0, 0.3296], ["H", 0.1667, 0.1667, 0.3296], ["H", 0.3333, 0.5, 0.3296], ["H", 0.5, 0.8333, 0.3296], ["H", 0.5, 0.3333, 0.3296], ["H", 0.6667, 0.6667, 0.3296], ["H", 0.8333, 0.0, 0.3296], ["H", 0.6667, 0.1667, 0.3296], ["H", 0.8333, 0.5, 0.3296], ["H", 0.0, 0.8333, 0.3296], ["H", 0.0, 0.3333, 0.3296], ["Si", 0.9995, 0.4954, 0.9985], ["Si", 0.1673, 0.8352, 0.9994], ["Si", 0.0032, 0.0004, 0.9996], ["Si", 0.1682, 0.335, 0.9989], ["Si", 0.333, 0.6706, 1.0], ["Si", 0.3353, 0.1673, 0.001], ["Si", 0.4943, 0.497, 0.0017], ["Si", 0.6662, 0.8345, 0.9993], ["Si", 0.5007, 0.0034, 0.0009], ["Si", 0.6653, 0.333, 0.0011], ["Si", 0.8269, 0.6677, 0.9986], ["Si", 0.8296, 0.1617, 0.0016], ["C", 0.1637, 0.6658, 0.0123], ["C", 0.3327, 0.9998, 0.0139], ["C", 0.1681, 0.1686, 0.0129], ["C", 0.3301, 0.5021, 0.0135], ["C", 0.501, 0.8359, 0.0131], ["C", 0.4996, 0.3333, 0.0144], ["C", 0.6623, 0.6665, 0.0131], ["C", 0.8345, 0.9971, 0.0133], ["C", 0.6664, 0.1675, 0.0144], ["C", 0.8342, 0.5021, 0.0115], ["C", 0.9983, 0.8315, 0.0123], ["C", 0.9993, 0.3305, 0.0127], ["Si", 0.1658, 0.6664, 0.0526], ["Si", 0.3331, 0.9998, 0.0534], ["Si", 0.1668, 0.1671, 0.0529], ["Si", 0.3324, 0.5004, 0.0531], ["Si", 0.5003, 0.8337, 0.053], ["Si", 0.4999, 0.3331, 0.0537], ["Si", 0.6661, 0.667, 0.053], ["Si", 0.8337, 0.9991, 0.0531], ["Si", 0.6664, 0.1667, 0.0537], ["Si", 0.834, 0.5009, 0.0524], ["Si", 0.9996, 0.8328, 0.0526], ["Si", 0.0003, 0.3331, 0.0528], ["C", 0.1667, 0.5, 0.0663], ["C", 0.3333, 0.8333, 0.0663], ["C", 0.1667, 1.0, 0.0663], ["C", 0.3333, 0.3333, 0.0663], ["C", 0.5, 0.6667, 0.0663], ["C", 0.5, 0.1667, 0.0663], ["C", 0.6667, 0.5, 0.0663], ["C", 0.8333, 0.8333, 0.0663], ["C", 0.6667, 1.0, 0.0663], ["C", 0.8333, 0.3333, 0.0663], ["C", 0.0, 0.6667, 0.0663], ["C", 0.0, 0.1667, 0.0663], ["Si", 0.1667, 0.5, 0.1062], ["Si", 0.3333, 0.8333, 0.1062], ["Si", 0.1667, 1.0, 0.1062], ["Si", 0.3333, 0.3333, 0.1062], ["Si", 0.5, 0.6667, 0.1062], ["Si", 0.5, 0.1667, 0.1062], ["Si", 0.6667, 0.5, 0.1062], ["Si", 0.8333, 0.8333, 0.1062], ["Si", 0.6667, 1.0, 0.1062], ["Si", 0.8333, 0.3333, 0.1062], ["Si", 0.0, 0.6667, 0.1062], ["Si", 0.0, 0.1667, 0.1062], ["C", 0.1667, 0.6667, 0.1195], ["C", 0.3333, 0.0, 0.1195], ["C", 0.1667, 0.1667, 0.1195], ["C", 0.3333, 0.5, 0.1195], ["C", 0.5, 0.8333, 0.1195], ["C", 0.5, 0.3333, 0.1195], ["C", 0.6667, 0.6667, 0.1195], ["C", 0.8333, 0.0, 0.1195], ["C", 0.6667, 0.1667, 0.1195], ["C", 0.8333, 0.5, 0.1195], ["C", 0.0, 0.8333, 0.1195], ["C", 0.0, 0.3333, 0.1195], ["Si", 0.1667, 0.6667, 0.1593], ["Si", 0.3333, 0.0, 0.1593], ["Si", 0.1667, 0.1667, 0.1593], ["Si", 0.3333, 0.5, 0.1593], ["Si", 0.5, 0.8333, 0.1593], ["Si", 0.5, 0.3333, 0.1593], ["Si", 0.6667, 0.6667, 0.1593], ["Si", 0.8333, 0.0, 0.1593], ["Si", 0.6667, 0.1667, 0.1593], ["Si", 0.8333, 0.5, 0.1593], ["Si", 0.0, 0.8333, 0.1593], ["Si", 0.0, 0.3333, 0.1593], ["C", 1.0, 0.5, 0.1724], ["C", 0.1667, 0.8333, 0.1724], ["C", 0.0, 0.0, 0.1724], ["C", 0.1667, 0.3333, 0.1724], ["C", 0.3333, 0.6667, 0.1724], ["C", 0.3333, 0.1667, 0.1724], ["C", 0.5, 0.5, 0.1724], ["C", 0.6667, 0.8333, 0.1724], ["C", 0.5, 1.0, 0.1724], ["C", 0.6667, 0.3333, 0.1724], ["C", 0.8333, 0.6667, 0.1724], ["C", 0.8333, 0.1667, 0.1724], ["Si", 1.0, 0.5, 0.2124], ["Si", 0.1667, 0.8333, 0.2124], ["Si", 0.0, 0.0, 0.2124], ["Si", 0.1667, 0.3333, 0.2124], ["Si", 0.3333, 0.6667, 0.2124], ["Si", 0.3333, 0.1667, 0.2124], ["Si", 0.5, 0.5, 0.2124], ["Si", 0.6667, 0.8333, 0.2124], ["Si", 0.5, 1.0, 0.2124], ["Si", 0.6667, 0.3333, 0.2124], ["Si", 0.8333, 0.6667, 0.2124], ["Si", 0.8333, 0.1667, 0.2124], ["C", 0.1667, 0.6667, 0.2257], ["C", 0.3333, 0.0, 0.2257], ["C", 0.1667, 0.1667, 0.2257], ["C", 0.3333, 0.5, 0.2257], ["C", 0.5, 0.8333, 0.2257], ["C", 0.5, 0.3333, 0.2257], ["C", 0.6667, 0.6667, 0.2257], ["C", 0.8333, 0.0, 0.2257], ["C", 0.6667, 0.1667, 0.2257], ["C", 0.8333, 0.5, 0.2257], ["C", 0.0, 0.8333, 0.2257], ["C", 0.0, 0.3333, 0.2257], ["H", 0.1667, 0.6667, 0.2482], ["H", 0.3333, 0.0, 0.2482], ["H", 0.1667, 0.1667, 0.2482], ["H", 0.3333, 0.5, 0.2482], ["H", 0.5, 0.8333, 0.2482], ["H", 0.5, 0.3333, 0.2482], ["H", 0.6667, 0.6667, 0.2482], ["H", 0.8333, 0.0, 0.2482], ["H", 0.6667, 0.1667, 0.2482], ["H", 0.8333, 0.5, 0.2482], ["H", 0.0, 0.8333, 0.2482], ["H", 0.0, 0.3333, 0.2482], ["O", 0.8094, 0.2327, 0.7405], ["O", 0.472, 0.478, 0.9679], ["O", 0.096, 0.6578, 0.7114], ["Ta", 0.0219, 0.3508, 0.6419], ["O", 0.8619, 0.5635, 0.863], ["O", 0.5187, 0.8806, 0.9213], ["O", 0.8009, 0.6743, 0.9647], ["O", 0.3896, 0.8127, 0.7185], ["O", 0.6486, 0.927, 0.7499], ["O", 0.3464, 0.8501, 0.6606], ["O", 0.7779, 0.9013, 0.9165], ["O", 0.8181, 0.1804, 0.7906], ["O", 0.1782, 0.5346, 0.6545], ["O", 0.3246, 0.1806, 0.611], ["O", 0.7494, 0.4797, 0.6657], ["O", 0.1016, 0.9088, 0.7045], ["O", 0.5183, 0.5883, 0.9208], ["O", 0.003, 0.4728, 0.9642], ["Nb", 0.3402, 0.8272, 0.9377], ["O", 0.485, 0.3278, 0.9205], ["O", 0.6791, 0.9736, 0.6595], ["O", 0.4171, 0.6819, 0.7775], ["O", 0.0362, 0.1929, 0.7387], ["O", 0.2811, 0.5303, 0.7328], ["Ta", 0.719, 0.0259, 0.9347], ["O", 0.8136, 0.5546, 0.718], ["O", 0.6579, 0.3632, 0.6132], ["O", 0.9276, 0.998, 0.6752], ["O", 0.343, 0.1674, 0.9663], ["O", 0.1145, 0.747, 0.8622], ["O", 0.107, 0.901, 0.7568], ["O", 0.0254, 0.6781, 0.6601], ["Nb", 0.2884, 0.2776, 0.6408], ["O", 0.246, 0.2148, 0.7145], ["O", 0.1627, 0.8221, 0.6113], ["O", 0.6538, 0.1577, 0.92], ["O", 0.1178, 0.2663, 0.6603], ["Nb", 0.9334, 0.8436, 0.7746], ["O", 0.463, 0.3927, 0.6596], ["O", 0.6725, 0.3801, 0.7648], ["O", 0.5479, 0.3575, 0.7112], ["O", 0.1804, 0.345, 0.9641], ["Ta", 0.8377, 0.0864, 0.7571], ["O", 0.9089, 0.9952, 0.7862], ["Ta", 0.9816, 0.6273, 0.8307], ["O", 0.8697, 0.2018, 0.6152], ["O", 0.3466, 0.0163, 0.9246], ["O", 0.333, 0.6898, 0.9656], ["O", 0.326, 0.6914, 0.6111], ["O", 0.2595, 0.1252, 0.6643], ["Nb", 0.0348, 0.3871, 0.9302], ["O", 0.9135, 0.1963, 0.9202], ["O", 0.1907, 0.3917, 0.7817], ["O", 0.7159, 0.7129, 0.6549], ["Nb", 0.1593, 0.0128, 0.9367], ["O", 0.9656, 0.7675, 0.8099], ["O", 0.5035, 0.0125, 0.9662], ["O", 0.8603, 0.4537, 0.8107], ["O", 0.8084, 0.1381, 0.9679], ["Ta", 0.4871, 0.743, 0.7406], ["O", 0.2236, 0.448, 0.9156], ["Ta", 0.2041, 0.5826, 0.7814], ["O", 0.9619, 0.9784, 0.6149], ["O", 0.0217, 0.9998, 0.9652], ["Ta", 0.404, 0.1909, 0.6958], ["O", 0.5795, 0.6479, 0.7255], ["O", 0.37, 0.0435, 0.7202], ["Ta", 0.2456, 0.3553, 0.7459], ["Nb", 0.6373, 0.5073, 0.7408], ["O", 0.9661, 0.481, 0.9072], ["Ta", 0.526, 0.0025, 0.6507], ["O", 0.4905, 0.4942, 0.6117], ["Nb", 0.2194, 0.836, 0.7288], ["Ta", 0.3546, 0.3975, 0.9346], ["Ta", 0.6574, 0.5164, 0.6369], ["Nb", 0.9223, 0.5381, 0.6885], ["O", 0.8087, 0.6509, 0.6114], ["O", 0.1847, 0.8538, 0.9648], ["O", 0.6507, 0.3198, 0.967], ["O", 0.8856, 0.9295, 0.7343], ["O", 0.2107, 0.191, 0.9215], ["O", 0.149, 0.6107, 0.8167], ["O", 0.6699, 0.851, 0.6112], ["O", 0.4343, 0.403, 0.7556], ["O", 0.2303, 0.7586, 0.7637], ["Nb", 0.1898, 0.7018, 0.6383], ["Ta", 0.5214, 0.1946, 0.9387], ["O", 0.9156, 0.3637, 0.6732], ["O", 0.8111, 0.6547, 0.9091], ["Ta", 0.8267, 0.3509, 0.7746], ["O", 0.0143, 0.4909, 0.7638], ["O", 0.0213, 0.5032, 0.6128], ["Ta", 0.7105, 0.7116, 0.9321], ["O", 0.5092, 0.0195, 0.6122], ["O", 0.0586, 0.8714, 0.9107], ["O", 0.6706, 0.8432, 0.9643], ["Nb", 0.0355, 0.0342, 0.7087], ["O", 0.7637, 0.6705, 0.7658], ["Ta", 0.8022, 0.901, 0.643], ["O", 0.1738, 0.338, 0.6118], ["O", 0.5352, 0.1543, 0.6702], ["O", 0.192, 0.7189, 0.9144], ["Ta", 0.9958, 0.6702, 0.8941]]}, "structure_after_r2scan": {"lattice_angstrom": [[9.228, 5.328, 0.0], [-9.228, 5.328, 0.0], [0.0, 0.0, 47.423]], "sites_fractional": [["Si", 0.0032, 0.5, 0.5778], ["Si", 0.1647, 0.8302, 0.5778], ["Si", 0.9929, 0.9954, 0.5799], ["Si", 0.1689, 0.3335, 0.5773], ["Si", 0.3322, 0.669, 0.5771], ["Si", 0.3313, 0.1677, 0.5768], ["Si", 0.4999, 0.5037, 0.5761], ["Si", 0.6663, 0.8355, 0.5772], ["Si", 0.5017, 0.0026, 0.5775], ["Si", 0.6646, 0.3381, 0.5786], ["Si", 0.8306, 0.6648, 0.5776], ["Si", 0.839, 0.1726, 0.5794], ["C", 0.1655, 0.6665, 0.5637], ["C", 0.333, 0.0001, 0.5654], ["C", 0.1619, 0.1628, 0.5651], ["C", 0.3326, 0.5018, 0.5643], ["C", 0.5001, 0.8356, 0.5645], ["C", 0.4983, 0.3341, 0.564], ["C", 0.6675, 0.6696, 0.5637], ["C", 0.8332, 0.0034, 0.5652], ["C", 0.6693, 0.1711, 0.5663], ["C", 0.8348, 0.5, 0.5651], ["C", 0.9986, 0.8331, 0.5657], ["C", 0.0026, 0.3346, 0.5645], ["Si", 0.166, 0.6662, 0.5245], ["Si", 0.3331, 0.9997, 0.525], ["Si", 0.1649, 0.1653, 0.525], ["Si", 0.3328, 0.5002, 0.5246], ["Si", 0.5, 0.8336, 0.5247], ["Si", 0.4999, 0.3333, 0.5246], ["Si", 0.667, 0.6674, 0.5245], ["Si", 0.8338, 0.0011, 0.5252], ["Si", 0.6676, 0.1678, 0.5254], ["Si", 0.8337, 0.4999, 0.5251], ["Si", 0.9995, 0.8333, 0.5253], ["Si", 0.0004, 0.3334, 0.5248], ["C", 0.1667, 0.5, 0.5116], ["C", 0.3333, 0.8333, 0.5116], ["C", 0.1667, 1.0, 0.5116], ["C", 0.3333, 0.3333, 0.5116], ["C", 0.5, 0.6667, 0.5116], ["C", 0.5, 0.1667, 0.5116], ["C", 0.6667, 0.5, 0.5116], ["C", 0.8333, 0.8333, 0.5116], ["C", 0.6667, 1.0, 0.5116], ["C", 0.8333, 0.3333, 0.5116], ["C", 0.0, 0.6667, 0.5116], ["C", 0.0, 0.1667, 0.5116], ["Si", 0.1667, 0.5, 0.4717], ["Si", 0.3333, 0.8333, 0.4717], ["Si", 0.1667, 1.0, 0.4717], ["Si", 0.3333, 0.3333, 0.4717], ["Si", 0.5, 0.6667, 0.4717], ["Si", 0.5, 0.1667, 0.4717], ["Si", 0.6667, 0.5, 0.4717], ["Si", 0.8333, 0.8333, 0.4717], ["Si", 0.6667, 1.0, 0.4717], ["Si", 0.8333, 0.3333, 0.4717], ["Si", 0.0, 0.6667, 0.4717], ["Si", 0.0, 0.1667, 0.4717], ["C", 0.1667, 0.6667, 0.4584], ["C", 0.3333, 0.0, 0.4584], ["C", 0.1667, 0.1667, 0.4584], ["C", 0.3333, 0.5, 0.4584], ["C", 0.5, 0.8333, 0.4584], ["C", 0.5, 0.3333, 0.4584], ["C", 0.6667, 0.6667, 0.4584], ["C", 0.8333, 0.0, 0.4584], ["C", 0.6667, 0.1667, 0.4584], ["C", 0.8333, 0.5, 0.4584], ["C", 0.0, 0.8333, 0.4584], ["C", 0.0, 0.3333, 0.4584], ["Si", 0.1667, 0.6667, 0.4186], ["Si", 0.3333, 0.0, 0.4186], ["Si", 0.1667, 0.1667, 0.4186], ["Si", 0.3333, 0.5, 0.4186], ["Si", 0.5, 0.8333, 0.4186], ["Si", 0.5, 0.3333, 0.4186], ["Si", 0.6667, 0.6667, 0.4186], ["Si", 0.8333, 0.0, 0.4186], ["Si", 0.6667, 0.1667, 0.4186], ["Si", 0.8333, 0.5, 0.4186], ["Si", 0.0, 0.8333, 0.4186], ["Si", 0.0, 0.3333, 0.4186], ["C", 1.0, 0.5, 0.4054], ["C", 0.1667, 0.8333, 0.4054], ["C", 0.0, 0.0, 0.4054], ["C", 0.1667, 0.3333, 0.4054], ["C", 0.3333, 0.6667, 0.4054], ["C", 0.3333, 0.1667, 0.4054], ["C", 0.5, 0.5, 0.4054], ["C", 0.6667, 0.8333, 0.4054], ["C", 0.5, 1.0, 0.4054], ["C", 0.6667, 0.3333, 0.4054], ["C", 0.8333, 0.6667, 0.4054], ["C", 0.8333, 0.1667, 0.4054], ["Si", 1.0, 0.5, 0.3655], ["Si", 0.1667, 0.8333, 0.3655], ["Si", 0.0, 0.0, 0.3655], ["Si", 0.1667, 0.3333, 0.3655], ["Si", 0.3333, 0.6667, 0.3655], ["Si", 0.3333, 0.1667, 0.3655], ["Si", 0.5, 0.5, 0.3655], ["Si", 0.6667, 0.8333, 0.3655], ["Si", 0.5, 1.0, 0.3655], ["Si", 0.6667, 0.3333, 0.3655], ["Si", 0.8333, 0.6667, 0.3655], ["Si", 0.8333, 0.1667, 0.3655], ["C", 0.1667, 0.6667, 0.3522], ["C", 0.3333, 0.0, 0.3522], ["C", 0.1667, 0.1667, 0.3522], ["C", 0.3333, 0.5, 0.3522], ["C", 0.5, 0.8333, 0.3522], ["C", 0.5, 0.3333, 0.3522], ["C", 0.6667, 0.6667, 0.3522], ["C", 0.8333, 0.0, 0.3522], ["C", 0.6667, 0.1667, 0.3522], ["C", 0.8333, 0.5, 0.3522], ["C", 0.0, 0.8333, 0.3522], ["C", 0.0, 0.3333, 0.3522], ["H", 0.1667, 0.6667, 0.3296], ["H", 0.3333, 0.0, 0.3296], ["H", 0.1667, 0.1667, 0.3296], ["H", 0.3333, 0.5, 0.3296], ["H", 0.5, 0.8333, 0.3296], ["H", 0.5, 0.3333, 0.3296], ["H", 0.6667, 0.6667, 0.3296], ["H", 0.8333, 0.0, 0.3296], ["H", 0.6667, 0.1667, 0.3296], ["H", 0.8333, 0.5, 0.3296], ["H", 0.0, 0.8333, 0.3296], ["H", 0.0, 0.3333, 0.3296], ["Si", 0.0008, 0.4936, 0.9986], ["Si", 0.1685, 0.8339, 0.9995], ["Si", 0.0041, 0.9989, 0.9994], ["Si", 0.1684, 0.333, 0.9993], ["Si", 0.3341, 0.6691, 0.0001], ["Si", 0.3365, 0.1664, 0.0008], ["Si", 0.4953, 0.4954, 0.0017], ["Si", 0.668, 0.8338, 0.9992], ["Si", 0.5011, 0.002, 0.0012], ["Si", 0.6663, 0.3317, 0.0012], ["Si", 0.8283, 0.6658, 0.9986], ["Si", 0.8302, 0.1608, 0.0016], ["C", 0.1649, 0.6648, 0.0123], ["C", 0.3333, 0.999, 0.0139], ["C", 0.169, 0.1671, 0.0127], ["C", 0.3312, 0.5009, 0.0134], ["C", 0.5022, 0.8347, 0.013], ["C", 0.5007, 0.3323, 0.0144], ["C", 0.6634, 0.6652, 0.0129], ["C", 0.8359, 0.9967, 0.0132], ["C", 0.6671, 0.1664, 0.0144], ["C", 0.8352, 0.5007, 0.0115], ["C", 0.9991, 0.8302, 0.0122], ["C", 0.9997, 0.3288, 0.0129], ["Si", 0.1659, 0.6662, 0.0526], ["Si", 0.3332, 0.9997, 0.0533], ["Si", 0.1669, 0.1668, 0.0528], ["Si", 0.3325, 0.5002, 0.0531], ["Si", 0.5006, 0.8335, 0.053], ["Si", 0.4999, 0.3328, 0.0536], ["Si", 0.6661, 0.6668, 0.0529], ["Si", 0.834, 0.999, 0.053], ["Si", 0.6664, 0.1665, 0.0536], ["Si", 0.8342, 0.5006, 0.0524], ["Si", 0.9997, 0.8324, 0.0525], ["Si", 0.0002, 0.3325, 0.0529], ["C", 0.1667, 0.5, 0.0663], ["C", 0.3333, 0.8333, 0.0663], ["C", 0.1667, 1.0, 0.0663], ["C", 0.3333, 0.3333, 0.0663], ["C", 0.5, 0.6667, 0.0663], ["C", 0.5, 0.1667, 0.0663], ["C", 0.6667, 0.5, 0.0663], ["C", 0.8333, 0.8333, 0.0663], ["C", 0.6667, 1.0, 0.0663], ["C", 0.8333, 0.3333, 0.0663], ["C", 0.0, 0.6667, 0.0663], ["C", 0.0, 0.1667, 0.0663], ["Si", 0.1667, 0.5, 0.1062], ["Si", 0.3333, 0.8333, 0.1062], ["Si", 0.1667, 1.0, 0.1062], ["Si", 0.3333, 0.3333, 0.1062], ["Si", 0.5, 0.6667, 0.1062], ["Si", 0.5, 0.1667, 0.1062], ["Si", 0.6667, 0.5, 0.1062], ["Si", 0.8333, 0.8333, 0.1062], ["Si", 0.6667, 1.0, 0.1062], ["Si", 0.8333, 0.3333, 0.1062], ["Si", 0.0, 0.6667, 0.1062], ["Si", 0.0, 0.1667, 0.1062], ["C", 0.1667, 0.6667, 0.1195], ["C", 0.3333, 0.0, 0.1195], ["C", 0.1667, 0.1667, 0.1195], ["C", 0.3333, 0.5, 0.1195], ["C", 0.5, 0.8333, 0.1195], ["C", 0.5, 0.3333, 0.1195], ["C", 0.6667, 0.6667, 0.1195], ["C", 0.8333, 0.0, 0.1195], ["C", 0.6667, 0.1667, 0.1195], ["C", 0.8333, 0.5, 0.1195], ["C", 0.0, 0.8333, 0.1195], ["C", 0.0, 0.3333, 0.1195], ["Si", 0.1667, 0.6667, 0.1593], ["Si", 0.3333, 0.0, 0.1593], ["Si", 0.1667, 0.1667, 0.1593], ["Si", 0.3333, 0.5, 0.1593], ["Si", 0.5, 0.8333, 0.1593], ["Si", 0.5, 0.3333, 0.1593], ["Si", 0.6667, 0.6667, 0.1593], ["Si", 0.8333, 0.0, 0.1593], ["Si", 0.6667, 0.1667, 0.1593], ["Si", 0.8333, 0.5, 0.1593], ["Si", 0.0, 0.8333, 0.1593], ["Si", 0.0, 0.3333, 0.1593], ["C", 1.0, 0.5, 0.1724], ["C", 0.1667, 0.8333, 0.1724], ["C", 0.0, 0.0, 0.1724], ["C", 0.1667, 0.3333, 0.1724], ["C", 0.3333, 0.6667, 0.1724], ["C", 0.3333, 0.1667, 0.1724], ["C", 0.5, 0.5, 0.1724], ["C", 0.6667, 0.8333, 0.1724], ["C", 0.5, 1.0, 0.1724], ["C", 0.6667, 0.3333, 0.1724], ["C", 0.8333, 0.6667, 0.1724], ["C", 0.8333, 0.1667, 0.1724], ["Si", 1.0, 0.5, 0.2124], ["Si", 0.1667, 0.8333, 0.2124], ["Si", 0.0, 0.0, 0.2124], ["Si", 0.1667, 0.3333, 0.2124], ["Si", 0.3333, 0.6667, 0.2124], ["Si", 0.3333, 0.1667, 0.2124], ["Si", 0.5, 0.5, 0.2124], ["Si", 0.6667, 0.8333, 0.2124], ["Si", 0.5, 1.0, 0.2124], ["Si", 0.6667, 0.3333, 0.2124], ["Si", 0.8333, 0.6667, 0.2124], ["Si", 0.8333, 0.1667, 0.2124], ["C", 0.1667, 0.6667, 0.2257], ["C", 0.3333, 0.0, 0.2257], ["C", 0.1667, 0.1667, 0.2257], ["C", 0.3333, 0.5, 0.2257], ["C", 0.5, 0.8333, 0.2257], ["C", 0.5, 0.3333, 0.2257], ["C", 0.6667, 0.6667, 0.2257], ["C", 0.8333, 0.0, 0.2257], ["C", 0.6667, 0.1667, 0.2257], ["C", 0.8333, 0.5, 0.2257], ["C", 0.0, 0.8333, 0.2257], ["C", 0.0, 0.3333, 0.2257], ["H", 0.1667, 0.6667, 0.2482], ["H", 0.3333, 0.0, 0.2482], ["H", 0.1667, 0.1667, 0.2482], ["H", 0.3333, 0.5, 0.2482], ["H", 0.5, 0.8333, 0.2482], ["H", 0.5, 0.3333, 0.2482], ["H", 0.6667, 0.6667, 0.2482], ["H", 0.8333, 0.0, 0.2482], ["H", 0.6667, 0.1667, 0.2482], ["H", 0.8333, 0.5, 0.2482], ["H", 0.0, 0.8333, 0.2482], ["H", 0.0, 0.3333, 0.2482], ["O", 0.7944, 0.1643, 0.7439], ["O", 0.4729, 0.4733, 0.9679], ["O", 0.0781, 0.6096, 0.7127], ["Ta", 0.0211, 0.3342, 0.6406], ["O", 0.8588, 0.5218, 0.8659], ["O", 0.5241, 0.877, 0.9219], ["O", 0.8044, 0.67, 0.9645], ["O", 0.3775, 0.7468, 0.7208], ["O", 0.6347, 0.8595, 0.7541], ["O", 0.3519, 0.8228, 0.6607], ["O", 0.7825, 0.8944, 0.916], ["O", 0.8087, 0.1174, 0.794], ["O", 0.1752, 0.5145, 0.6541], ["O", 0.325, 0.1737, 0.6113], ["O", 0.7378, 0.4667, 0.6661], ["O", 0.106, 0.8681, 0.7061], ["O", 0.5253, 0.5813, 0.9204], ["O", 0.0066, 0.4687, 0.9646], ["Nb", 0.3464, 0.8255, 0.9381], ["O", 0.4899, 0.3211, 0.92], ["O", 0.6945, 0.9672, 0.6598], ["O", 0.4063, 0.6171, 0.7817], ["O", 0.0244, 0.1289, 0.7426], ["O", 0.2658, 0.466, 0.7374], ["Ta", 0.7272, 0.0209, 0.9347], ["O", 0.7964, 0.5004, 0.7196], ["O", 0.6571, 0.3607, 0.6128], ["O", 0.9309, 0.9589, 0.6766], ["O", 0.3456, 0.1668, 0.9659], ["O", 0.1077, 0.7167, 0.8615], ["O", 0.0913, 0.8302, 0.7584], ["O", 0.0234, 0.6555, 0.6612], ["Nb", 0.274, 0.2451, 0.6431], ["O", 0.2333, 0.1562, 0.7182], ["O", 0.1619, 0.8107, 0.6121], ["O", 0.6602, 0.1528, 0.9203], ["O", 0.1002, 0.2355, 0.6602], ["Nb", 0.9191, 0.7788, 0.7763], ["O", 0.4473, 0.386, 0.6565], ["O", 0.6652, 0.3184, 0.7658], ["O", 0.5278, 0.3014, 0.7119], ["O", 0.1785, 0.3394, 0.9642], ["Ta", 0.8238, 0.0199, 0.7606], ["O", 0.8992, 0.9307, 0.7891], ["Ta", 0.9693, 0.5688, 0.8332], ["O", 0.8669, 0.1954, 0.6141], ["O", 0.3509, 0.0126, 0.9244], ["O", 0.3357, 0.6867, 0.9656], ["O", 0.3243, 0.679, 0.6111], ["O", 0.2605, 0.0977, 0.6665], ["Nb", 0.0441, 0.3763, 0.9323], ["O", 0.9224, 0.1878, 0.9205], ["O", 0.1813, 0.3282, 0.7864], ["O", 0.7043, 0.6978, 0.6553], ["Nb", 0.1619, 0.0057, 0.9369], ["O", 0.9495, 0.702, 0.8111], ["O", 0.5022, 0.0102, 0.9663], ["O", 0.8457, 0.3907, 0.8137], ["O", 0.8099, 0.138, 0.9677], ["Ta", 0.471, 0.6772, 0.7442], ["O", 0.2308, 0.4418, 0.916], ["Ta", 0.1944, 0.5191, 0.7853], ["O", 0.9667, 0.9769, 0.6149], ["O", 0.023, 0.9968, 0.9649], ["Ta", 0.3869, 0.1269, 0.6994], ["O", 0.5616, 0.5834, 0.7285], ["O", 0.3672, 0.9838, 0.7237], ["Ta", 0.2339, 0.2919, 0.7504], ["Nb", 0.6275, 0.446, 0.7429], ["O", 0.9818, 0.475, 0.9089], ["Ta", 0.5295, 0.9783, 0.6502], ["O", 0.506, 0.5103, 0.6101], ["Nb", 0.2102, 0.7744, 0.7312], ["Ta", 0.3606, 0.3898, 0.9346], ["Ta", 0.6492, 0.5096, 0.6357], ["Nb", 0.904, 0.5045, 0.6868], ["O", 0.8103, 0.6514, 0.612], ["O", 0.1871, 0.8516, 0.9648], ["O", 0.6526, 0.3171, 0.967], ["O", 0.8736, 0.8663, 0.7361], ["O", 0.214, 0.1838, 0.9215], ["O", 0.1371, 0.5475, 0.8204], ["O", 0.672, 0.8444, 0.6115], ["O", 0.4226, 0.3373, 0.7586], ["O", 0.22, 0.6911, 0.7659], ["Nb", 0.1866, 0.6842, 0.6382], ["Ta", 0.5268, 0.189, 0.9388], ["O", 0.9037, 0.3394, 0.6714], ["O", 0.8166, 0.6475, 0.9082], ["Ta", 0.8162, 0.2869, 0.7781], ["O", 0.0035, 0.4234, 0.7672], ["O", 0.022, 0.4958, 0.6126], ["Ta", 0.7171, 0.7056, 0.9315], ["O", 0.51, 0.011, 0.6125], ["O", 0.0641, 0.8622, 0.911], ["O", 0.6766, 0.8428, 0.9641], ["Nb", 0.0255, 0.9804, 0.7112], ["O", 0.7461, 0.6085, 0.7683], ["Ta", 0.8053, 0.886, 0.6429], ["O", 0.1728, 0.3276, 0.6122], ["O", 0.5261, 0.1178, 0.6716], ["O", 0.2001, 0.7173, 0.9142], ["Ta", 0.0024, 0.6573, 0.895]]}, "definitions": "The barrier for holes is the channel's valence edge less the insulator's, and that for electrons is the insulator's conduction edge less the channel's. By our own rule, the glass's valence edge passes over one filled level for every 20 anions, which in oxides usually puts it 0.2 to 0.7 eV under the highest, and with nitrogen can put it further. Its conduction edge passes over up to as many empty levels that are spread over fewer than ten atoms.", "run_times": ["r²SCAN and HSE06 on the channel's crystal (8 atoms): 8 s on 16 vCPUs (Intel Xeon).", "melt, quench and vibrations of the glass with PET-MAD, 6 runs (98 atoms): 1,461 to 2,230 s each on 4 vCPUs (AMD EPYC).", "r²SCAN relaxation of the glass in the DFT code, 6 runs (98 atoms): 199 to 407 s each on 16 vCPUs (AMD EPYC).", "levels of the glass in the DFT code, once with HSE06 and twice with dielectric-dependent PBE0, 6 runs (98 atoms): 219 to 662 s each on 16 vCPUs (AMD EPYC, Intel Xeon).", "melt and quench of the insulator on the channel with PET-MAD, 10 runs (271 atoms): 981 to 1,884 s each on 16 vCPUs (AMD EPYC, Intel Xeon).", "r²SCAN relaxation of the stack in the DFT code, 10 runs (367 atoms): 191 to 363 s each on 16 vCPUs (AMD EPYC)."]}